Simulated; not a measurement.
{"formula": "Hf2Zr3Rh", "space_group": "Cmmm", "property": "Bader charges", "method": {"name": "r²SCAN, with Bader's analysis of the density", "program": "our DFT code", "known_error": "In our tests on over 100 crystals, our DFT code's and VASP's mean charges of an element differed by 0.01 e in the median, and by about 0.3 e at most, in perchlorates, where our DFT code's match a calculation with all the electrons."}, "notes": ["Sites are numbered by element in the order of the structure's list, and are given only where an element's atoms differ by 0.05 e or more.", "A Bader charge is not an oxidation state: in a salt it's usually smaller, and in an alloy it also counts how the atoms share the space.", "Our own script averages the atoms' charges, and gives any maximum of the density on a bond between two like atoms of a non-metal or metalloid to those atoms.", "Electrons between the atoms, as in an electride, count as an atom's unless the density has a maximum there.", "The values leave out spin–orbit coupling."], "values": {"mean_charges_e": {"Hf": 0.19, "Zr": 0.57, "Rh": -2.1}, "charges_of_unlike_sites_e": {"Zr1": 0.97, "Zr2": 0.38}, "mean_basin_volumes_Å3": {"Hf": 21.1, "Zr": 19.4, "Rh": 25.5}}, "structure": {"cell": {"a": 4.974, "b": 15.094, "c": 3.354}, "sites": [["Hf", "4i", 0, 0.3589, 0], ["Zr", "2a", 0, 0, 0], ["Zr", "4j", 0, 0.1797, 0.5], ["Rh", "2c", 0.5, 0, 0.5]], "relaxed_in": "r²SCAN", "starting_structure": "a calculated one from the Alexandria database"}, "ground_state": {"method": "r²SCAN", "program": "our DFT code", "energy_above_hull_meV_per_atom": 68, "magnetic_order": "none"}, "run_times": {"this_property": ["Our DFT code, r²SCAN single point with Bader charges (6 atoms, 720 k-points): 34 s on 4 vCPUs (AMD EPYC)."]}}